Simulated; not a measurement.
{"formula": "Pd4InSb12", "space_group": "Im-3", "property": "relaxed structure and formation energy", "method": {"name": "r²SCAN+rVV10", "program": "dft"}, "notes": ["A learned potential took the relaxation's first steps, and DFT finished it. No distortion of lower symmetry was looked for, except any that an order of spins or orbitals brings, so the crystal may be unstable against one.", "The values with spin–orbit coupling rest on a further run, with no atom moved. All the others leave it out.", "The hull is built from a list of measured and predicted phases of these elements, in the same method. Most of those were relaxed by a learned potential and then loosely by DFT, which in a few left the potential's cell as it was.", "In our tests the cohesive energies of 22 transition metals missed by 0.4 eV per atom on average, and a compound carries its elements' errors in proportion.", "The states at the Fermi level are averaged over about 0.1 eV.", "The formation energy is relative to fcc Pd (ferromagnetic in r²SCAN+rVV10, unlike the real metal; the moments lower that metal by about 10 meV per Pd atom), fcc In and rhombohedral Sb.", "Our list of phases has no other structure of this formula, so none was compared."], "structure": {"cell": {"a": 9.5}, "sites": [["Pd", "8c", 0.25, 0.25, 0.25], ["In", "2a", 0, 0, 0], ["Sb", "24g", 0, 0.1537, 0.3436]], "relaxed_in": "r²SCAN+rVV10", "before_relaxation": {"source": "a calculated one from the Alexandria database", "space_group": "Im-3", "cell": {"a": 9.602}, "sites": [["Pd", "8c", 0.25, 0.25, 0.25], ["In", "2a", 0, 0, 0], ["Sb", "24g", 0, 0.1543, 0.3428]]}}, "values": {"formation_energy_eV_per_atom": -0.219, "energy_above_hull_meV_per_atom": 53, "cohesive_energy_eV_per_atom": 3.39, "band_gap_eV": 0.0, "states_at_fermi_level_per_eV_per_atom": 0.54, "unenhanced_sommerfeld_coefficient_mJ_per_K2_per_mol_of_atoms": 1.27, "density_g_per_cm3": 7.75, "volume_Å3_per_atom": 25.22, "magnetic_order": "none", "formation_energy_with_spin_orbit_eV_per_atom": -0.215, "band_gap_with_spin_orbit_eV": 0.0, "states_at_fermi_level_with_spin_orbit_per_eV_per_atom": 0.53, "dimensions_of_bonding": 3, "is_polar": false, "nearest_neighbours_Å": {"Pd–Sb": 2.7, "In–Sb": 3.58}, "neighbours": {"Pd": "6 Sb at 2.70 Å [octahedron, angles 84 to 96°]", "In": "12 Sb at 3.58 Å [distorted icosahedron]", "Sb": "2 Pd at 2.70 Å, 2 Sb at 2.92 and 2.97 Å and 1 In at 3.58 Å"}, "lowest_mixture_of_other_formulas": [{"formula": "PdSb2", "space_group": "Pa-3", "share_of_atoms": 0.706, "formation_energy_eV_per_atom": -0.353, "structure_is_from": "the Materials Project"}, {"formula": "Sb", "share_of_atoms": 0.176}, {"formula": "InSb", "space_group": "F-43m", "share_of_atoms": 0.118, "formation_energy_eV_per_atom": -0.201, "structure_is_from": "the Materials Project"}], "energy_above_that_mixture_meV_per_atom": 53}, "notes_on_the_results": {"notes": ["The relaxed crystal is itself among the listed phases, one from Alexandria.", "No lower state came from starting with parallel or opposed spins."], "on_the_method": {"known_error": "On compounds with a large volume per atom in our tests, it missed measured formation enthalpies by 0.06 eV per atom and volumes by 1.7% on average. Its competing phases and elements may have used any of our builds. Put on one zero, their energies agreed within 0.13 meV per atom in nine of ten, but about one magnetic run in fifty ended in another state."}}, "run_times": {"relaxation_and_ground_state": ["The learned potential PET-MAD, first guess at the structure, which DFT may not use (17 atoms): 11 s on 4 vCPUs (Intel Xeon).", "r²SCAN+rVV10 single point, 3 runs (17 atoms): from 11 s (5×5×5 k-mesh, light settings) to 22 s (3×3×3 k-mesh, spin-polarised) on 4 vCPUs, summing to 47 s.", "r²SCAN+rVV10 single point, 5 runs (spin-polarised, light settings): from 7 s (17 atoms, 5×5×5 k-mesh) to 21 s (34 atoms, 54 k-points) on 16 vCPUs, summing to 64 s.", "r²SCAN+rVV10 relaxation, 2 runs (17 atoms): 9 s (5×5×5 k-mesh, 5 steps) and 9 s (6×6×6 k-mesh, 4 steps) on 16 vCPUs (AMD EPYC).", "r²SCAN+rVV10 single point with band energies (17 atoms, 5×5×5 k-mesh, bands at 35 k-points): 10 s on 16 vCPUs (AMD EPYC).", "r²SCAN+rVV10 single point with density of states (17 atoms, 4×4×4 k-mesh, 8×8×8 k-mesh for the density of states): 9 s on 16 vCPUs (AMD EPYC).", "r²SCAN+rVV10+SOC single point with density of states (17 atoms, 4×4×4 k-mesh, 8×8×8 k-mesh for the density of states): 49 s on 16 vCPUs (Intel Xeon).", "Together these used 44 vCPU-minutes."]}}